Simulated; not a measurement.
{"formula": "Y2VCo16", "space_group": "R3m", "property": "relaxed structure and formation energy", "method": {"name": "r²SCAN", "program": "dft", "known_error": "On magnetic metals in our tests, it missed measured formation enthalpies by 0.08 eV per atom and volumes by 2% on average. Its competing phases and elements may have used any of our builds. Put on one zero, their energies agreed within 0.13 meV per atom in nine of ten, but about one magnetic run in fifty ended in another state."}, "notes": ["A learned potential took the relaxation's first steps, and DFT finished it. No distortion of lower symmetry was looked for, except any that an order of spins or orbitals brings, so the crystal may be unstable against one.", "The hull is built from a list of measured and predicted phases of these elements, in the same method. Most of those were relaxed by a learned potential and then loosely by DFT, which in a few left the potential's cell as it was.", "In our tests the cohesive energies of 22 transition metals missed by 0.4 eV per atom on average, and a compound carries its elements' errors in proportion.", "The states at the Fermi level are averaged over about 0.1 eV.", "A label such as Y1 counts that element's sites, in the structure's order.", "The formation energy is relative to hcp Y (ferromagnetic in r²SCAN, unlike the real metal; the moments lower that metal by about 40 meV per Y atom), bcc V and ferromagnetic fcc Co (lower in r²SCAN than its usual form).", "Our list of phases has no other structure of this formula, so none was compared.", "r²SCAN puts the magnetic metals Cr, Fe and Co too low in energy beside many of their compounds, so one that has been made can seem unstable, most of all where that element is among its competing phases. In our tests, the formation energies of CoSb, Co₂P, Zr₂Co, HfCo₂, FeGe, FeSi and Cr₃Si lay about 0.1 to 0.2 eV per atom above measured ones, but those of Pt's alloys with Cr or Fe (CrPt₃, FePt, FePt₃ and Fe₃Pt) lay about as far below.", "r²SCAN can give a metal moments that are too large, or that the real one lacks, and can choose the wrong order."], "structure": {"cell": {"a": 8.28, "c": 12.199}, "sites": [["Y", "3a", 0, 0, 0], ["Y", "3a", 0, 0, 0.3084], ["V", "3a", 0, 0, 0.5661], ["Co", "3a", 0, 0, 0.7521], ["Co", "9b", 0.1647, 0.8353, 0.8317], ["Co", "9b", 0.1676, 0.8324, 0.1476], ["Co", "9b", 0.1675, 0.8325, 0.4905], ["Co", "18c", 0.0363, 0.3702, 0.3257]], "relaxed_in": "r²SCAN", "before_relaxation": {"source": "a guess, made by putting other elements into another crystal's structure, and relaxing or resizing it with learned potentials", "space_group": "R3m", "cell": {"a": 8.309, "c": 12.142}, "sites": [["Y", "3a", 0, 0, 0], ["Y", "3a", 0, 0, 0.309], ["V", "3a", 0, 0, 0.5647], ["Co", "3a", 0, 0, 0.7538], ["Co", "9b", 0.1651, 0.8349, 0.8319], ["Co", "9b", 0.1671, 0.8329, 0.1452], ["Co", "9b", 0.1676, 0.8324, 0.4907], ["Co", "18c", 0.0406, 0.3735, 0.3243]]}}, "values": {"formation_energy_eV_per_atom": -0.073, "energy_above_hull_meV_per_atom": 10, "cohesive_energy_eV_per_atom": 4.73, "band_gap_eV": 0.0, "states_at_fermi_level_per_eV_per_atom": 0.91, "unenhanced_sommerfeld_coefficient_mJ_per_K2_per_mol_of_atoms": 2.15, "density_g_per_cm3": 8.06, "volume_Å3_per_atom": 12.71, "magnetic_order": "ferrimagnetic", "kind_of_order_is_decided_in_this_method": true, "net_moment_μB_per_formula_unit": 24.52, "dimensions_of_bonding": 3, "is_polar": true, "nearest_neighbours_Å": {"V–Co": 2.27, "Co–Co": 2.37, "Y–Co": 2.92}, "neighbours": {"Y1": "19 Co at 2.92 to 3.20 Å", "Y2": "18 Co at 2.93 to 3.27 Å and 1 V at 3.14 Å", "V": "13 Co (1 at 2.27 and 12 at 2.57 to 2.71 Å) and 1 Y at 3.14 Å", "Co1": "1 V at 2.27 Å, 12 Co (3 at 2.53, 3 at 2.55 and 6 at 2.71 Å) and 1 Y at 3.02 Å", "Co2": "9 Co at 2.37 to 2.58 Å and 3 Y (1 at 2.98, 1 at 3.13 and 1 at 3.15 Å) [distorted icosahedron]", "Co3": "8 Co at 2.39 to 2.53 Å, 1 V at 2.59 Å and 3 Y (1 at 3.00, 1 at 3.10 and 1 at 3.18 Å) [distorted icosahedron]", "Co4": "9 Co at 2.37 to 2.53 Å, 1 V at 2.57 Å and 2 Y at 3.20 and 3.27 Å [icosahedron]", "Co5": "9 Co at 2.37 to 2.71 Å, 1 V at 2.71 Å and 2 Y at 2.92 and 2.93 Å"}, "shortest_distances_of_other_pairs_Å": {"Y–Y": 3.76}, "lowest_mixture_of_other_formulas": [{"formula": "YCo11", "space_group": "I4_1/amd", "share_of_atoms": 0.733, "formation_energy_eV_per_atom": -0.06, "structure_is_from": "our own calculations"}, {"formula": "Y3Co8", "space_group": "Im-3m", "share_of_atoms": 0.162, "formation_energy_eV_per_atom": -0.14, "structure_is_by_analogy": true}, {"formula": "VCo", "space_group": "Pm-3m", "share_of_atoms": 0.105, "formation_energy_eV_per_atom": -0.155, "structure_is_from": "the Materials Project"}], "energy_above_that_mixture_meV_per_atom": 10}, "notes_on_the_results": {"notes": ["The relaxed crystal is itself among the listed phases, one built by analogy with a form of Sm₂VCo₁₆."]}, "run_times": {"relaxation_and_ground_state": ["The learned potential PET-OMat, first guess at the structure, which DFT may not use (19 atoms): 13 s on 4 vCPUs (AMD EPYC).", "r²SCAN single point (19 atoms, 50 k-points, spin-polarised): 3.9 min on 4 vCPUs (Intel Xeon).", "r²SCAN single point (19 atoms, 200 k-points, spin-polarised, light settings): 62 s on 16 vCPUs (AMD EPYC).", "r²SCAN relaxation, 2 runs (19 atoms, 175 k-points, spin-polarised): 46 s (9 steps) and 97 s (7 steps) on 16 vCPUs.", "r²SCAN single point (19 atoms, 200 k-points, light settings): 55 s on 4 vCPUs (Intel Xeon).", "r²SCAN single point, 74 runs (spin-polarised): from 14 s to 5.7 min (both of those: 19 atoms, 200 k-points, light settings) on 16 vCPUs, summing to 89 min.", "r²SCAN single point with band energies (19 atoms, 400 k-points, bands at 110 k-points, spin-polarised): 50 s on 16 vCPUs (AMD EPYC).", "Together these used 25 vCPU-hours."]}}